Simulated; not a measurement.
{"material": "Ta₂Ni on AlGaN₂(10-10)", "family": "contacts to nitride semiconductors", "design": {"semiconductor": "AlGaN2", "face": "(10-10)", "contact": "Ta2Ni"}, "name": "Ta₂Ni on AlGaN₂(10-10)", "semiconductor": "AlGaN2", "semiconductor_face": "(10-10)", "contact": "Ta2Ni", "contact_structure": "relaxed from COD 1524530", "contact_space_group": "I4/mcm", "spin": "none, so any magnetic order is left out", "terminating_element": null, "segregated_element": null, "method": "Periodic cells of alternating semiconductor and contact, each with two interfaces and its own orientation of the contact, which takes the strain. The learned potential PET-MAD chose each cell's endings and arrangement. Our DFT code then relaxed all but the semiconductor's middle in r²SCAN (PAW, 480 eV). A barrier joins r²SCAN's Fermi level to the bulk's HSE06 band edges through the electrostatic potential in that middle, with spin–orbit coupling in the valence edge. It is the named face's, and the interface energy is the mean of that face's and the opposite one's. The interface energy is against the bulk semiconductor and the strained contact, whose strain energy is the learned potential's, at the chemical potentials given, which are in the middle of any range that is left free, and against the pure element for any added atoms. That with no reservoir has each cell at the potentials that favour it least, of those that the two crystals allow with the difference between the two mixed elements held as given. A relaxation has settled once its forces are under 0.12 eV/Å and the next step promises under 0.03 eV, or once they are under 0.35 eV/Å and two steps have gained under 0.03 eV.", "check_against_measurements": {"summary": "This method failed its comparison with measurements on such contacts. Against published electron barriers of 13 contacts on GaN and AlN, it was 1.16 eV off (root mean square), though studies of n-type and p-type layers differ by more than that among themselves. Within one study, the difference between two contacts was 1.00 eV off, which is worse than the 0.42 eV of predicting none. AlGaN₂, BN, most compounds and interface energies are unchecked. That comparison came before the search was made to favour stoichiometric faces, and a rerun of most of its cases was still worse than predicting none. The calculated gaps of GaN and AlN are 3.15 and 5.61 eV, against a measured 3.43 (Liu et al., MRS Proceedings) and 6.02 (Physical Review B 82, 075208, 2010). So these values are this method's, and aren't known to be a real contact's.", "properties": {}}, "notes": ["with one cell, the barrier is that of the arrangement found, and another search could give a different one", "this face is nonpolar, but the ordered crystal's two sides differ, so the barrier is one side's, and is rough, as the potential's slope in the semiconductor's middle is followed in a straight line to the face", "every interface is clean and at 0 K; the search lets the outer 3 to 4 Å of each crystal mix, which for a reactive metal can take up most or all of the contact, as that may be only 11 Å thick", "the search is short and can miss the lowest arrangement, and the barriers have no image lowering or band bending", "the k-mesh is shifted to leave out the zone's centre, so states at a band's very edge aren't sampled; a negative barrier means that the Fermi level lies in the band, and its size is rough", "VASP supplied the band edges' small steps from the k-mesh to the true extrema, and the spin–orbit shift", "the two mixed elements' chemical potentials differ as the energies of formation of AlN and GaN do, or as nearly as the contact allows", "in choosing the cells, any more or less N than a stoichiometric face has was priced at whichever end of the semiconductor's range of chemical potentials favours it least", "AlGaN₂ is an ordered crystal, which stands for the alloy with equal parts"], "caution": "Some of these results are doubtful; see the notes after them.", "electron_barrier_eV": 2.24, "hole_barrier_eV": 1.94, "hse06_band_gap_eV": 4.18, "interface_energy_J_per_m2": 0.66, "interface_energy_with_no_reservoir_J_per_m2": 1.19, "values_are": "means over the cells", "cells_without_a_result": 0, "barrier_standard_error_eV": 0.27, "barrier_standard_error_is": "from the 0.27 eV by which such a contact's cells usually scatter", "chemical_potentials_against_the_elements_eV": {"Al": -2.6, "Ga": -0.65, "N": -0.65, "Ta": -0.19, "Ni": -0.38}, "cells": [{"contact_face": "(100)", "contact_strains_percent": [5.2, 1.7], "area_angstrom2": 32.1, "formula": "Al16Ga18N37Ni9Ta19", "electron_barrier_eV": 2.24, "hole_barrier_eV": 1.94, "interface_energy_J_per_m2": 0.66, "rough_electron_barrier_at_the_opposite_face_eV": 1.4, "k_mesh": [6, 4, 1], "largest_force_eV_per_angstrom": 0.087, "relaxation_settled": true, "thickest_mixed_layer_angstrom": 0.5, "contact_atoms": 28, "contact_atoms_over_3.6_angstrom_from_the_semiconductors": 16, "structure_from_the_learned_potential": {"lattice_angstrom": [[0.0, 5.098, 0.0], [-6.291, 0.0, 0.0], [2.02, -0.787, 38.266]], "species": ["Ta", "Ta", "Ni", "Ni", "Ta", "Ni", "Ta", "Ta", "Ga", "Ga", "N", "N", "N", "N", "Al", "Al", "Ga", "Ga", "N", "N", "N", "N", "Al", "Al", "N", "N", "Ga", "Ga", "Al", "N", "Al", "N", "Ga", "N", "Ga", "N", "Al", "N", "Al", "N", "Ga", "N", "Ga", "N", "Al", "N", "Al", "N", "Ga", "N", "Ga", "N", "Al", "N", "Al", "N", "Ga", "N", "Ga", "N", "Al", "N", "Al", "N", "Ga", "N", "Ga", "N", "Al", "N", "Al", "N", "N", "Ga", "Ga", "N", "N", "N", "Ta", "N", "Ta", "Ta", "Ta", "Ni", "Ni", "Ta", "Ta", "Ta", "Ta", "Ni", "Ni", "Ta", "Ta", "Ta", "Ta", "Ni", "Ni", "Ta", "Ta"], "cartesian_positions_angstrom": [[-2.008, 3.028, -17.38], [-4.034, 0.493, -17.171], [-0.015, 4.346, -16.21], [-0.034, 1.728, -16.204], [-4.244, 3.032, -15.566], [-1.627, 3.1, -14.893], [-1.614, 0.493, -14.466], [-4.758, 0.48, -14.215], [-6.166, 2.809, -13.365], [-3.159, 2.684, -13.161], [-0.131, 0.586, -13.113], [-3.132, 0.58, -13.063], [-6.278, 3.212, -11.424], [-3.138, 3.21, -11.332], [-0.028, 5.098, -11.306], [-3.14, 5.094, -11.273], [-1.546, 2.535, -10.461], [-4.732, 2.538, -10.454], [-4.734, 0.577, -10.437], [-1.574, 0.578, -10.411], [-1.564, 3.205, -8.649], [-4.722, 3.206, -8.647], [-4.724, 5.101, -8.603], [-1.571, 5.099, -8.592], [-3.149, 0.579, -7.717], [-6.291, 0.58, -7.71], [-3.144, 2.544, -7.725], [-6.29, 2.544, -7.713], [-6.29, 0.008, -5.888], [-6.291, 3.212, -5.908], [-3.146, 0.008, -5.891], [-3.145, 3.21, -5.915], [-1.573, 2.55, -4.994], [-1.573, 0.584, -4.994], [-4.718, 2.55, -4.994], [-4.718, 0.584, -4.994], [-4.718, 0.012, -3.178], [-4.718, 3.217, -3.178], [-1.573, 0.012, -3.178], [-1.573, 3.217, -3.178], [-6.291, 2.55, -2.27], [-6.291, 0.584, -2.27], [-3.145, 2.55, -2.27], [-3.145, 0.584, -2.27], [-3.145, 0.012, -0.454], [-3.145, 3.217, -0.454], [-6.291, 0.012, -0.454], [-6.291, 3.217, -0.454], [-4.718, 2.55, 0.454], [-4.718, 0.584, 0.454], [-1.573, 2.55, 0.454], [-1.573, 0.584, 0.454], [-1.573, 0.012, 2.27], [-1.573, 3.217, 2.27], [-4.718, 0.012, 2.27], [-4.718, 3.217, 2.27], [-3.145, 2.55, 3.178], [-3.145, 0.584, 3.178], [-6.291, 2.55, 3.178], [-6.291, 0.584, 3.178], [-6.291, 0.012, 4.994], [-6.291, 3.217, 4.994], [-3.145, 0.012, 4.994], [-3.145, 3.217, 4.994], [-1.576, 2.547, 5.896], [-1.555, 0.584, 5.912], [-4.722, 2.54, 5.863], [-4.727, 0.587, 5.886], [-4.66, 5.126, 7.702], [-4.76, 3.238, 7.687], [-1.592, 5.132, 7.745], [-1.584, 3.232, 7.762], [-3.139, 0.683, 8.493], [-3.224, 2.548, 8.543], [-6.282, 2.511, 8.561], [-6.231, 0.541, 8.683], [-0.098, 3.024, 10.448], [-3.64, 3.394, 10.617], [-6.103, 4.984, 10.661], [-1.585, 0.501, 11.102], [-1.982, 2.46, 11.128], [-4.979, 2.394, 11.974], [-3.256, 4.958, 12.038], [-0.947, 0.946, 12.949], [-1.015, 3.542, 13.079], [-5.187, 4.766, 13.969], [-3.133, 2.27, 14.027], [-2.031, 4.842, 15.049], [-0.0, 2.201, 15.011], [-4.16, 3.53, 15.996], [-4.166, 0.976, 15.995], [-0.004, 4.803, 16.959], [-2.017, 2.243, 16.972], [-5.161, 2.255, 18.008], [-3.146, 4.792, 18.034], [-1.015, 0.95, 18.997], [-1.014, 3.548, 18.998], [-3.162, 2.255, 19.919], [-5.123, 4.796, 19.943]]}, "structure_relaxed_in_r2scan": {"lattice_angstrom": [[0.0, 5.098, 0.0], [-6.291, 0.0, 0.0], [1.944, -0.786, 38.31]], "species": ["Ta", "Ta", "Ni", "Ni", "Ta", "Ni", "Ta", "Ta", "Ga", "Ga", "N", "N", "N", "N", "Al", "Al", "Ga", "Ga", "N", "N", "N", "N", "Al", "Al", "N", "N", "Ga", "Ga", "Al", "N", "Al", "N", "Ga", "N", "Ga", "N", "Al", "N", "Al", "N", "Ga", "N", "Ga", "N", "Al", "N", "Al", "N", "Ga", "N", "Ga", "N", "Al", "N", "Al", "N", "Ga", "N", "Ga", "N", "Al", "N", "Al", "N", "Ga", "N", "Ga", "N", "Al", "N", "Al", "N", "N", "Ga", "Ga", "N", "N", "N", "Ta", "N", "Ta", "Ta", "Ta", "Ni", "Ni", "Ta", "Ta", "Ta", "Ta", "Ni", "Ni", "Ta", "Ta", "Ta", "Ta", "Ni", "Ni", "Ta", "Ta"], "cartesian_positions_angstrom": [[-1.973, 2.988, -17.385], [-3.974, 0.476, -17.172], [0.005, 4.326, -16.168], [-0.027, 1.73, -16.159], [-4.219, 2.97, -15.564], [-1.703, 3.144, -14.899], [-1.609, 0.565, -14.426], [-4.76, 0.418, -14.199], [-6.182, 2.846, -13.415], [-3.197, 2.709, -13.165], [-0.115, 0.618, -13.091], [-3.132, 0.584, -13.058], [-6.279, 3.222, -11.429], [-3.145, 3.216, -11.323], [-0.022, 5.103, -11.304], [-3.143, 5.098, -11.275], [-1.545, 2.545, -10.482], [-4.74, 2.548, -10.463], [-4.733, 0.588, -10.422], [-1.574, 0.589, -10.405], [-1.564, 3.208, -8.649], [-4.725, 3.21, -8.639], [-4.725, 5.105, -8.609], [-1.572, 5.104, -8.602], [-3.149, 0.582, -7.712], [-6.292, 0.584, -7.704], [-3.143, 2.547, -7.734], [-6.292, 2.546, -7.719], [-6.291, 0.008, -5.893], [-6.291, 3.211, -5.905], [-3.146, 0.008, -5.897], [-3.145, 3.209, -5.914], [-1.573, 2.55, -4.994], [-1.573, 0.584, -4.994], [-4.718, 2.55, -4.994], [-4.718, 0.584, -4.994], [-4.718, 0.012, -3.178], [-4.718, 3.217, -3.178], [-1.573, 0.012, -3.178], [-1.573, 3.217, -3.178], [-6.291, 2.55, -2.27], [-6.291, 0.584, -2.27], [-3.145, 2.55, -2.27], [-3.145, 0.584, -2.27], [-3.145, 0.012, -0.454], [-3.145, 3.217, -0.454], [-6.291, 0.012, -0.454], [-6.291, 3.217, -0.454], [-4.718, 2.55, 0.454], [-4.718, 0.584, 0.454], [-1.573, 2.55, 0.454], [-1.573, 0.584, 0.454], [-1.573, 0.012, 2.27], [-1.573, 3.217, 2.27], [-4.718, 0.012, 2.27], [-4.718, 3.217, 2.27], [-3.145, 2.55, 3.178], [-3.145, 0.584, 3.178], [-6.291, 2.55, 3.178], [-6.291, 0.584, 3.178], [-6.291, 0.012, 4.994], [-6.291, 3.217, 4.994], [-3.145, 0.012, 4.994], [-3.145, 3.217, 4.994], [-1.58, 2.549, 5.911], [-1.554, 0.59, 5.893], [-4.717, 2.543, 5.884], [-4.728, 0.592, 5.87], [-4.657, 5.135, 7.701], [-4.748, 3.245, 7.691], [-1.596, 5.137, 7.745], [-1.591, 3.24, 7.743], [-3.138, 0.694, 8.472], [-3.217, 2.562, 8.607], [-6.29, 2.518, 8.544], [-6.232, 0.554, 8.66], [-0.061, 3.03, 10.413], [-3.559, 3.331, 10.612], [-6.116, 5.02, 10.644], [-1.608, 0.519, 11.103], [-1.895, 2.493, 11.216], [-4.973, 2.402, 11.96], [-3.306, 4.995, 12.012], [-0.942, 0.894, 12.97], [-1.007, 3.488, 13.202], [-5.178, 4.737, 13.975], [-3.166, 2.209, 14.034], [-2.05, 4.829, 15.101], [0.001, 2.149, 15.081], [-4.166, 3.506, 16.055], [-4.179, 0.945, 16.057], [-0.022, 4.776, 16.99], [-2.019, 2.21, 16.992], [-5.179, 2.223, 18.114], [-3.166, 4.77, 18.096], [-1.042, 0.918, 19.046], [-1.032, 3.518, 19.042], [-3.19, 2.236, 19.986], [-5.105, 4.77, 20.037]]}}], "notes_on_the_results": {"notes": ["in cell 1 the two interfaces together hold much more N than the semiconductor's formula gives, as the search could add and remove atoms; a real contact with less N to draw on could have another barrier", "the search could add or remove atoms at the chemical potentials given, as if from a reservoir, and the interface energy includes what that gained; had the two crystals been their only source, with pure elements left over or the alloy's proportions shifted, the same cells would give 1.19 J/m², or less if those elements reacted in turn"]}, "run_times": ["structure search with the learned potential PET-MAD (99 atoms): 329 s on 16 vCPUs (AMD EPYC).", "r²SCAN relaxation in our DFT code (99 atoms): 203 s on 16 vCPUs (Intel Xeon).", "r²SCAN single point in our DFT code (99 atoms): 788 s on 16 vCPUs (Intel Xeon)."]}